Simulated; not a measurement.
{"formula": "CuAlTe2", "space_group": "I-42d", "property": "relaxed structure and ground state", "method": {"name": "PBE0", "program": "dft", "in_general": "The crystal is relaxed with density functional theory in a plane-wave PAW code, using PBE0, a hybrid functional with a quarter of exact exchange, with spin. DFT starts from a learned potential's guess (PET-MAD or PET-OMat) where that lies near the starting structure, and from the starting structure too where the guess goes far. A few collinear magnetic orders are tried wherever a moment survives, and the relaxation keeps the starting symmetry unless such an order lowers it. All this is at 0 K, for perfectly ordered crystals, without zero-point energy, spin–orbit coupling, a Hubbard U or long-range dispersion forces. Here r²SCAN relaxes each crystal first and searches its magnetic orders. PBE0 then relaxes it again on a coarser k-mesh, and its energy is corrected to the usual mesh by the change that r²SCAN shows between the two. In HSE06, where we tested it, that leaves an error of about 2 meV per atom in an insulator, and up to 20 in a metal. Where both functionals give a crystal no moments and a gap of over 0.15 eV, and r²SCAN shows that the coarser mesh displaces its structure, that is corrected in the same way.", "caveats": ["Spin–orbit coupling, which is left out, may narrow this gap. In our tests on 257 tellurides, pooled over methods from PBE and r²SCAN to hybrids and G₀W₀, it took 0.2 eV off the gap in the median, and up to 0.6."]}, "values": {"volume_Å3_per_atom": 27.62, "density_g_per_cm3": 5.2, "formation_energy_eV_per_atom": -0.529, "band_gap_eV": 2.86, "least_direct_gap_eV": 2.86, "magnetic_order": "none"}, "structure": {"cell": {"a": 6.071, "c": 11.992}, "sites": [["Cu", "4a", 0, 0, 0], ["Al", "4b", 0, 0, 0.5], ["Te", "8d", 0.2465, 0.25, 0.125]], "relaxed_in": "PBE0", "starting_structure": "a calculated one from the Materials Project", "before_relaxation": {"space_group": "I-42d", "cell": {"a": 6.035, "c": 12.012}, "sites": [["Cu", "4a", 0, 0, 0], ["Al", "4b", 0, 0, 0.5], ["Te", "8d", 0.2416, 0.25, 0.125]]}}, "measured": ["Measured at an unlisted temperature: a = 5.976 Å and c = 11.804 Å (Hahn et al., Zeitschrift für anorganische und allgemeine Chemie 271, 153, 1953; COD 1542203). The relaxed volume is 4.8% larger. Only the cell is compared, since that entry's coordinates are uncertain."], "notes_on_the_results": {"notes": ["Relaxed CuAlTe₂: space group I-42d, 8 atoms in the primitive cell, 27.62 Å³ per atom, 5.20 g/cm³", "Neighbours: Cu has 4 Te at 2.61 Å [CuTe₄ tetrahedron]. Al has 4 Te at 2.63 Å [AlTe₄ tetrahedron]. Te has 2 Cu at 2.61 Å and 2 Al at 2.63 Å.", "Formation energy: −0.529 eV per atom, from fcc Cu (space group Fm-3m), fcc Al (space group Fm-3m) and trigonal Te (space group P3_121).", "Magnetism: no moments.", "r²SCAN had relaxed the crystal to 27.41 Å³ per atom.", "Band gap (PBE0): 2.86 eV, direct, at Γ. Spin–orbit coupling, which is left out, may narrow this gap. In our tests on 257 tellurides, pooled over methods from PBE and r²SCAN to hybrids and G₀W₀, it took 0.2 eV off the gap in the median, and up to 0.6. On this structure r²SCAN's gap is 1.67 eV, and direct."]}, "run_times": {"this_calculation": ["r²SCAN single point, 4 runs (8 atoms): from 8 s (3×3×3 k-mesh) to 18 s (200 k-points) on 4 vCPUs, summing to 49 s.", "r²SCAN relaxation (8 atoms, 75 k-points, 4 steps): 14 s on 4 vCPUs (Intel Xeon 6975P-C).", "PBE0 relaxation (8 atoms, 3×3×3 k-mesh, 5 steps): 18 s on 16 vCPUs (AMD EPYC).", "r²SCAN single point with band energies, 2 runs (8 atoms, 75 k-points): 10 s (bands at 27 k-points) and 14 s (bands at 49 k-points) on 4 vCPUs (AMD EPYC).", "PBE0 single point with band energies (8 atoms, 75 k-points, bands at 4 k-points): 34 s on 16 vCPUs (AMD EPYC).", "Together these used 20 vCPU-minutes."]}}